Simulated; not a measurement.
{"material": "amorphous SiO₂/largely crystalline HfO₂ with an oxide layer of Sm, at 10.9×10¹⁴ cations/cm²", "family": "thinner and thicker dipole layers between amorphous silica and largely crystalline hafnia", "design": {"dopant": "Sm", "codopant": null, "share": 50, "cations": 12}, "added_cations_1e14_per_cm2": {"Sm": 10.88}, "method": "Learned potentials made this structure. NEP89 quenched the two films, and PET-MAD relaxed them, and then, with every mass set to 25 u, melted the middle of the stack at 5000 K, held it at 3200 K for 4.5 ps, cooled it to 1400 K in 9 ps and then to 100 K, and relaxed it. r²SCAN in our DFT code at 500 eV (PAW, Γ point, dipole correction) then relaxed it for up to 12 steps, towards 0.12 eV/Å. Atoms tagged 0 stayed where the potentials put them, and those tagged 2 moved as one body. The undoped stacks' and crystalline oxides' values were calculated beforehand in our DFT code, with the same PAW files. A threshold shift is the vacuum step of a blank, which is the same stack with a layer of HfO₂, less this stack's. The learned potential is poor for open 4f shells, so it melted Y in place of Sm, and only the DFT relaxation tells the two apart. There Sm is trivalent, with its 4f electrons held in the core, so their levels are left out of the gap. The blank's layer has as many cations as this one. What HSE06 adds to the blank is taken from a blank with eight. No cell was tested for whether bonds still join the silica to the hafnia.", "check_against_measurements": "At this dose the method failed its check. With La, Al and Y, mean shifts from the blank were 0.37 V off, where predicting no shift gives 0.29, though the three came out in the measured order. From the stack with no layer, which wasn't the check's zero, they were 0.20 V off. The measured values were interpolated or scaled from other doses, and the other elements and quantities are unchecked at this one. No measured shift was compared for Sm.", "limits": "There is no silicon channel, gate metal or fixed charge, and the layer was put at the interface by hand. The potentials have no explicit long-range electrostatics. PET-MAD's energies favour large dipoles more than r²SCAN's do, so it probably exaggerates differences between layers. The slab's free faces can set its gap. The melt's height is fixed by an assumed volume for each oxide, which the added thickness mostly repeats.", "note": "This is one small glass. Its step scatters from glass to glass by 0.6 to 1.2 V, depending on the layer, so only the mean of many is a prediction. A state's shares are as our DFT code divides it among the atoms, and another division would give other shares.", "caution": "Some of these results are doubtful; see the notes after them.", "zero_of_the_shifts": "The blank only adds HfO₂ to HfO₂, which should shift nothing, yet its vacuum step lies 0.41 ± 0.05 V from that of the stack with no layer, for an unknown cause. So the zero of these shifts is unsure by about that much, and those from the blank were mostly more negative than the measured ones.", "threshold_shift_of_all_cells_V": {"mean": -0.687, "standard_error": 0.083, "cells": 125, "mean_from_the_stack_with_no_layer": -0.275}, "r2SCAN": {"vacuum_step_hafnia_less_silica_eV": -0.172, "slab_gap_eV": 4.168, "highest_filled_state_shares": {"Si": 0.0, "O": 0.94, "Hf": 0.05, "Sm": 0.01}, "lowest_empty_state_shares": {"Si": 0.02, "O": 0.53, "Hf": 0.18, "Sm": 0.27}, "threshold_shift_V": -0.567, "largest_force_left_eV_per_angstrom": 0.065, "dopants": {"Sm": {"effective_coordination_number": 5.69, "oxygen_bond_angstrom": 2.347, "share_of_its_oxygens_on_Si": 0.44, "share_of_its_oxygens_on_Hf": 0.56}}, "Si_O_Si_bridges": 41, "oxygens_on_one_Si": 15, "O_O_bonds": 0}, "structure_from_the_learned_potentials": {"cell_angstrom": [10.5, 10.5, 32.0], "elements": "Si O O Si Si Si Si O O Si Si O Si O O O O O O Si O O Si O O O O Si O Si O Si O O O O O O Si O O O Si O Si O Si Si O Si O Si Si O O Si O O O O O O O Si O Si O O O O O O O O O O Hf O O O O O O Hf Hf O Hf Hf Hf Hf O Hf O O Hf Hf Hf O O O O O O Hf Hf O O O O O O O Hf O O Hf O O O O O Hf O Hf O O O O O O O Hf O Hf O Hf Hf O O O Hf O Hf Hf Sm Sm O O O Sm Sm O O O Sm O O Sm Sm O O O O Sm Sm O O Sm Sm O O O O Sm", "tags": "111001111100101010001101100110101000101010111000011100101001101101110101111211211211111112111211211121221121112122111221211122121221121121112211111111111111111111111111111111", "positions_angstrom": [[2.571, 0.104, 16.141], [4.162, 4.156, 11.176], [1.797, 6.648, 13.397], [3.596, 3.694, 6.872], [5.059, 10.08, 8.692], [8.577, 6.108, 13.616], [1.88, 7.336, 11.915], [0.72, 8.655, 21.703], [1.202, 0.552, 17.071], [1.993, 1.667, 13.49], [6.963, 6.134, 8.46], [6.933, 4.547, 8.75], [9.969, 9.514, 11.286], [4.485, 0.013, 5.482], [6.119, 8.04, 11.956], [4.47, 0.942, 7.996], [4.972, 4.08, 13.894], [0.477, 1.61, 8.139], [4.698, 9.013, 7.544], [1.615, 8.083, 7.331], [4.741, 1.906, 12.404], [10.169, 5.758, 9.607], [4.222, 6.594, 6.825], [0.359, 4.181, 11.77], [7.934, 3.508, 11.036], [10.227, 4.294, 7.481], [6.672, 10.283, 8.859], [4.704, 8.463, 12.598], [7.206, 6.176, 14.469], [5.058, 1.201, 6.479], [2.502, 9.112, 15.705], [3.952, 9.093, 6.081], [10.183, 0.008, 10.008], [4.401, 7.62, 5.544], [2.312, 8.982, 6.122], [0.42, 6.954, 7.259], [9.769, 6.841, 14.415], [8.428, 6.353, 7.757], [4.258, 3.1, 9.867], [5.656, 6.439, 7.567], [0.69, 8.444, 11.594], [4.059, 3.789, 8.42], [3.846, 0.671, 11.401], [3.344, 1.849, 10.307], [7.193, 3.247, 9.659], [4.502, 2.638, 6.028], [7.608, 0.792, 7.96], [0.862, 3.185, 7.956], [8.03, 2.126, 8.831], [7.475, 7.599, 11.198], [2.757, 1.084, 14.829], [0.825, 4.936, 10.417], [9.959, 5.845, 7.998], [2.048, 3.235, 6.856], [8.552, 8.778, 10.984], [10.395, 0.1, 8.393], [6.945, 7.018, 9.799], [1.39, 3.783, 9.383], [3.802, 5.15, 6.224], [4.366, 10.07, 10.178], [0.466, 2.088, 13.838], [8.996, 0.065, 7.531], [10.252, 4.734, 16.314], [4.171, 3.445, 12.636], [0.916, 9.347, 8.132], [10.091, 0.167, 17.298], [5.769, 2.541, 9.91], [4.631, 10.099, 12.593], [6.688, 1.162, 6.644], [1.851, 6.125, 10.832], [2.917, 7.122, 7.74], [8.295, 6.519, 12.087], [3.778, 10.41, 22.431], [0.218, 5.762, 21.439], [8.966, 10.12, 21.662], [6.726, 0.2, 26.518], [8.967, 3.214, 17.703], [7.68, 7.189, 17.251], [8.656, 5.976, 24.878], [8.948, 4.578, 19.414], [9.665, 10.387, 18.821], [9.92, 3.936, 24.137], [9.632, 2.637, 21.397], [7.809, 3.337, 20.838], [1.466, 4.727, 17.308], [6.691, 1.904, 21.799], [2.385, 1.766, 18.545], [5.036, 6.892, 21.929], [0.185, 2.318, 23.159], [5.254, 5.776, 25.388], [9.055, 7.44, 22.655], [5.55, 2.284, 23.62], [6.05, 10.027, 20.114], [3.567, 9.368, 25.346], [7.024, 10.298, 21.85], [10.3, 5.858, 23.527], [7.593, 7.554, 24.172], [6.134, 4.401, 20.23], [8.172, 4.926, 21.969], [6.478, 9.77, 17.229], [6.638, 4.778, 26.362], [1.082, 1.666, 20.022], [0.358, 7.477, 24.642], [5.486, 9.819, 25.328], [3.926, 9.94, 20.564], [6.484, 8.427, 22.485], [7.4, 2.643, 24.428], [6.092, 6.12, 23.57], [3.889, 5.157, 21.607], [3.676, 7.51, 23.133], [1.978, 2.439, 24.263], [6.997, 7.012, 19.982], [2.73, 0.511, 24.09], [6.052, 7.847, 25.498], [4.903, 5.888, 16.482], [8.8, 6.435, 20.784], [1.48, 3.49, 22.0], [6.372, 0.232, 23.711], [4.612, 4.063, 24.365], [3.948, 7.929, 20.468], [3.5, 6.508, 25.89], [2.92, 4.096, 23.253], [9.752, 9.392, 16.348], [0.347, 10.431, 20.651], [8.535, 9.234, 24.789], [9.879, 0.768, 24.233], [2.623, 3.621, 19.49], [8.891, 2.363, 26.467], [4.16, 2.648, 22.213], [1.827, 5.602, 23.855], [4.447, 1.254, 24.914], [0.598, 3.876, 20.256], [1.145, 5.52, 19.126], [8.168, 0.892, 25.349], [0.414, 3.128, 18.243], [10.236, 9.272, 23.468], [8.292, 4.019, 25.563], [2.092, 9.78, 19.675], [1.061, 0.592, 22.431], [9.729, 7.627, 19.348], [2.45, 7.635, 24.646], [1.445, 9.566, 24.394], [4.382, 3.494, 20.382], [4.289, 3.9, 16.161], [7.102, 3.89, 14.666], [7.714, 8.807, 18.775], [1.496, 6.79, 16.933], [7.77, 1.902, 13.81], [4.707, 8.008, 14.162], [1.51, 7.39, 20.138], [6.438, 8.009, 15.607], [7.657, 2.267, 18.91], [2.658, 3.028, 16.949], [3.369, 7.976, 11.829], [5.789, 1.254, 17.916], [3.672, 0.531, 17.25], [9.26, 1.419, 16.61], [6.425, 5.469, 18.225], [9.882, 7.088, 16.638], [5.594, 2.285, 15.781], [4.983, 3.631, 18.073], [8.988, 4.479, 13.629], [7.188, 9.692, 14.444], [5.798, 0.817, 14.103], [9.351, 2.529, 12.186], [2.365, 0.68, 12.256], [7.55, 4.216, 16.756], [0.789, 4.711, 13.987], [3.004, 7.066, 15.31], [9.729, 0.074, 12.492], [2.538, 4.888, 15.431], [2.635, 3.185, 13.198], [4.146, 1.427, 19.64], [9.054, 0.196, 14.538]]}, "structure_after_r2SCAN": {"cell_angstrom": [10.5, 10.5, 32.0], "elements": "Si O O Si Si Si Si O O Si Si O Si O O O O O O Si O O Si O O O O Si O Si O Si O O O O O O Si O O O Si O Si O Si Si O Si O Si Si O O Si O O O O O O O Si O Si O O O O O O O O O O Hf O O O O O O Hf Hf O Hf Hf Hf Hf O Hf O O Hf Hf Hf O O O O O O Hf Hf O O O O O O O Hf O O Hf O O O O O Hf O Hf O O O O O O O Hf O Hf O Hf Hf O O O Hf O Hf Hf Sm Sm O O O Sm Sm O O O Sm O O Sm Sm O O O O Sm Sm O O Sm Sm O O O O Sm", "tags": "111001111100101010001101100110101000101010111000011100101001101101110101111211211211111112111211211121221121112122111221211122121221121121112211111111111111111111111111111111", "positions_angstrom": [[2.406, -0.11, 16.103], [4.128, 4.079, 11.185], [1.829, 6.537, 13.351], [3.596, 3.694, 6.872], [5.059, 10.08, 8.692], [8.624, 5.988, 13.618], [1.942, 7.223, 11.878], [0.696, 8.415, 21.732], [1.072, 0.404, 17.048], [1.957, 1.506, 13.464], [6.963, 6.134, 8.46], [6.933, 4.547, 8.75], [10.042, 9.389, 11.217], [4.485, 0.013, 5.482], [6.185, 7.993, 11.984], [4.47, 0.942, 7.996], [4.88, 4.003, 13.882], [0.477, 1.61, 8.139], [4.698, 9.013, 7.544], [1.615, 8.083, 7.331], [4.724, 1.805, 12.373], [10.163, 5.752, 9.606], [4.222, 6.594, 6.825], [0.335, 4.107, 11.721], [7.837, 3.506, 11.06], [10.227, 4.294, 7.481], [6.672, 10.283, 8.859], [4.728, 8.381, 12.561], [7.216, 6.035, 14.397], [5.058, 1.201, 6.479], [2.102, 8.938, 15.61], [3.952, 9.093, 6.081], [10.194, -0.002, 10.006], [4.401, 7.62, 5.544], [2.312, 8.982, 6.122], [0.42, 6.954, 7.259], [9.804, 6.648, 14.499], [8.428, 6.353, 7.757], [4.227, 3.059, 9.856], [5.656, 6.439, 7.567], [0.775, 8.339, 11.491], [4.059, 3.789, 8.42], [3.818, 0.609, 11.365], [3.311, 1.802, 10.278], [7.156, 3.243, 9.655], [4.502, 2.638, 6.028], [7.608, 0.792, 7.96], [0.862, 3.185, 7.956], [8.03, 2.126, 8.831], [7.531, 7.536, 11.205], [2.671, 0.868, 14.797], [0.808, 4.906, 10.411], [9.959, 5.845, 7.998], [2.048, 3.235, 6.856], [8.618, 8.683, 10.872], [10.395, 0.1, 8.393], [6.938, 6.967, 9.826], [1.39, 3.783, 9.383], [3.802, 5.15, 6.224], [4.333, 10.03, 10.14], [0.432, 1.938, 13.808], [8.996, 0.065, 7.531], [10.261, 4.525, 16.433], [4.129, 3.328, 12.626], [0.916, 9.347, 8.132], [9.977, 0.038, 17.365], [5.742, 2.506, 9.866], [4.593, 10.004, 12.507], [6.688, 1.162, 6.644], [1.898, 6.033, 10.784], [2.917, 7.122, 7.74], [8.39, 6.504, 12.107], [3.739, 10.208, 22.431], [0.186, 5.505, 21.5], [8.904, 9.861, 21.641], [6.666, -0.041, 26.535], [8.938, 3.074, 17.726], [7.69, 6.987, 17.348], [8.596, 5.735, 24.895], [8.818, 4.402, 19.424], [9.626, 10.302, 18.906], [9.86, 3.695, 24.154], [9.575, 2.413, 21.414], [7.732, 3.118, 20.869], [1.488, 4.46, 17.425], [6.682, 1.664, 21.852], [2.292, 1.514, 18.526], [5.014, 6.674, 21.95], [0.13, 2.08, 23.192], [5.194, 5.535, 25.405], [9.004, 7.205, 22.677], [5.487, 2.049, 23.634], [5.997, 9.877, 20.14], [3.507, 9.127, 25.363], [6.976, 10.074, 21.885], [10.236, 5.615, 23.561], [7.533, 7.313, 24.189], [6.03, 4.165, 20.343], [8.145, 4.708, 21.991], [6.436, 9.604, 17.192], [6.579, 4.537, 26.379], [1.114, 1.435, 20.102], [0.299, 7.236, 24.659], [5.426, 9.578, 25.345], [3.892, 9.76, 20.563], [6.413, 8.207, 22.523], [7.34, 2.402, 24.445], [6.029, 5.874, 23.575], [3.732, 4.984, 21.578], [3.606, 7.285, 23.124], [1.918, 2.198, 24.28], [6.977, 6.82, 20.108], [2.671, 0.27, 24.108], [5.992, 7.606, 25.515], [4.928, 5.726, 16.423], [8.804, 6.205, 20.803], [1.457, 3.223, 22.012], [6.312, -0.009, 23.728], [4.552, 3.822, 24.382], [4.0, 7.751, 20.463], [3.44, 6.267, 25.907], [2.857, 3.864, 23.278], [9.603, 9.213, 16.515], [0.336, 10.184, 20.68], [8.475, 8.993, 24.806], [9.819, 0.527, 24.25], [2.515, 3.476, 19.396], [8.831, 2.122, 26.484], [4.128, 2.456, 22.205], [1.767, 5.361, 23.872], [4.387, 1.013, 24.931], [0.521, 3.591, 20.305], [0.853, 5.253, 19.145], [8.108, 0.651, 25.366], [0.363, 2.81, 18.284], [10.182, 9.025, 23.49], [8.233, 3.778, 25.58], [2.064, 9.56, 19.678], [0.992, 0.35, 22.465], [9.724, 7.458, 19.378], [2.39, 7.394, 24.663], [1.385, 9.325, 24.411], [4.246, 3.328, 20.381], [4.25, 3.74, 16.173], [7.063, 3.733, 14.602], [7.716, 8.687, 18.852], [1.684, 6.552, 17.193], [7.783, 1.703, 13.731], [4.684, 8.038, 14.153], [1.609, 7.082, 20.194], [6.485, 7.823, 15.623], [7.609, 2.117, 18.952], [2.65, 2.766, 16.939], [3.449, 7.814, 11.767], [5.745, 1.102, 17.935], [3.538, 0.214, 17.212], [9.135, 1.266, 16.667], [6.405, 5.29, 18.295], [9.97, 6.902, 16.877], [5.514, 2.14, 15.774], [4.88, 3.508, 18.1], [8.989, 4.359, 13.569], [7.288, 9.474, 14.366], [5.793, 0.573, 14.132], [9.358, 2.315, 12.003], [2.328, 0.57, 12.192], [7.514, 4.015, 16.748], [0.765, 4.547, 14.004], [3.017, 6.926, 15.349], [9.828, -0.111, 12.452], [2.506, 4.712, 15.504], [2.605, 3.019, 13.191], [4.056, 1.248, 19.633], [9.167, 0.017, 14.536]]}, "notes_on_the_results": {"known_limit": "Where our DFT code holds a lanthanide's 4f shell in the core, it uses pslibrary's PAW files with an added f projector. That projector was set by agreement with VASP, so a repeat in VASP isn't wholly independent. "}, "run_times": ["melt and quench of 2 cells with the learned potential PET-MAD, 64 runs (174 atoms): 2,109 to 6,602 s each on 4 vCPUs (AMD EPYC, Intel Xeon).", "r²SCAN relaxation in our DFT code, 126 runs (174 atoms): 210 to 1,578 s each on 16 vCPUs (AMD EPYC, Intel Xeon).", "HSE06 single point in our DFT code, 4 runs (174 atoms): 785 to 1,140 s each on 16 vCPUs (AMD EPYC, Intel Xeon)."]}